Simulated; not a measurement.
{"material": "amorphous SiO₂/largely crystalline HfO₂ with an oxide layer of 50% Ca and 50% Sr", "family": "dipole layers between amorphous silica and largely crystalline hafnia", "design": {"dopant": "Sr", "codopant": "Ca", "share": 50}, "added_cations_1e14_per_cm2": {"Ca": 3.63, "Sr": 3.63}, "method": "Learned potentials made this structure. NEP89 quenched the two films, and PET-MAD relaxed them, and then, with every mass set to 25 u, melted the middle of the stack at 5000 K, held it at 3200 K for 4.5 ps, cooled it to 1400 K in 9 ps and then to 100 K, and relaxed it. r²SCAN at 500 eV (PAW, Γ point, dipole correction) then relaxed it for up to 12 steps, towards 0.12 eV/Å. Atoms tagged 0 stayed where the potentials put them, and those tagged 2 moved as one body. The undoped stacks' and crystalline oxides' values were calculated beforehand in the DFT code, with the same PAW files. A threshold shift is the vacuum step of a blank, which is the same stack with a layer of HfO₂, less this stack's.", "check_against_measurements": "This method missed its check: for six elements, differences between mean shifts were 0.32 V off, where 0.25 was allowed and predicting no change gives 0.44. That supports a large change's direction, and not its size. The other quantities are unchecked. No measured shift was compared for Ca. Measured with Sr alone, in other stacks: the most negative of five caps of unknown dose (Kirsch et al., Applied Physics Letters, 2008), whose shifts were 0.25 to 0.6 V in size (Sivasubramani et al., VLSI Symposium 2007).", "limits": "There is no silicon channel, gate metal or fixed charge, and the layer was put at the interface by hand. The potentials have no explicit long-range electrostatics. PET-MAD's energies favour large dipoles more than r²SCAN's do, so it probably exaggerates differences between layers. The slab's free faces can set its gap. The melt's height is fixed by an assumed volume for each oxide, which the added thickness mostly repeats.", "note": "This is one small glass. Its step scatters from glass to glass by 0.6 to 1.2 V, depending on the layer, so only the mean of many is a prediction. A state's shares are as the DFT code divides it among the atoms, and another division would give other shares.", "zero_of_the_shifts": "The blank only adds HfO₂ to HfO₂, which should shift nothing, yet its vacuum step lies 0.26 ± 0.05 V from that of the stack with no layer, for an unknown cause. So the zero of these shifts is unsure by about that much, and those from the blank were mostly more negative than the measured ones.", "threshold_shift_of_all_cells_V": {"mean": -1.178, "standard_error": 0.075, "cells": 127, "mean_from_the_stack_with_no_layer": -0.917}, "r2SCAN": {"vacuum_step_hafnia_less_silica_eV": -0.559, "slab_gap_eV": 3.95, "highest_filled_state_shares": {"Si": 0.03, "O": 0.94, "Hf": 0.0, "Sr": 0.02, "Ca": 0.0}, "lowest_empty_state_shares": {"Si": 0.0, "O": 0.44, "Hf": 0.56, "Sr": 0.0, "Ca": 0.0}, "threshold_shift_V": -1.416, "largest_force_left_eV_per_angstrom": 0.091, "dopants": {"Ca": {"effective_coordination_number": 5.06, "oxygen_bond_angstrom": 2.328, "share_of_its_oxygens_on_Si": 0.67, "share_of_its_oxygens_on_Hf": 0.43}, "Sr": {"effective_coordination_number": 5.13, "oxygen_bond_angstrom": 2.546, "share_of_its_oxygens_on_Si": 0.89, "share_of_its_oxygens_on_Hf": 0.21}}, "Si_O_Si_bridges": 39, "oxygens_on_one_Si": 18, "O_O_bonds": 0}, "structure_from_the_learned_potentials": {"cell_angstrom": [10.5, 10.5, 29.0], "elements": "Si Si O O O Si O Si Si O O Si O O Si O O O O O O Si O O Si Si Si Si O O O Si O O O O Si O Si O O O O O Si O O O Si O O Si O Si O O Si O O O Si O Si O O O O O Si O Si O O O O Hf O Hf O Hf O O Hf O Hf Hf O O Hf O O O Hf O Hf O Hf O O O Hf O Hf O Hf Hf O Hf O O O O O O O O O O O O Hf O O O O Hf Hf O O Hf O O O Hf Hf Hf O Hf O O Hf O O O Sr O Sr Ca O Ca O O Ca O Ca O Sr O O Sr", "tags": "0110110001000111101101101011110110011101111111001001001110100000110001002121111122221222211212122111112211122121112121212212121212222122211122111111111111111111", "positions_angstrom": [[5.265, 9.789, 6.276], [7.387, 5.901, 9.323], [10.244, 7.256, 14.306], [4.364, 3.748, 6.681], [8.475, 5.311, 10.438], [7.336, 2.452, 16.791], [2.082, 4.79, 7.332], [4.171, 7.804, 8.29], [0.012, 1.104, 7.003], [9.128, 9.621, 14.366], [4.382, 6.175, 8.009], [0.307, 8.926, 6.012], [2.952, 1.602, 7.486], [3.448, 9.041, 14.559], [0.026, 8.008, 10.734], [2.008, 1.604, 15.431], [8.558, 2.669, 12.463], [5.263, 8.869, 7.654], [0.056, 3.939, 11.372], [10.252, 8.609, 12.183], [6.665, 4.502, 8.802], [2.677, 9.243, 10.414], [1.824, 2.92, 9.236], [0.81, 10.486, 6.115], [3.94, 8.463, 13.136], [8.231, 9.89, 6.248], [9.26, 8.302, 13.48], [9.914, 3.527, 12.791], [8.84, 2.707, 16.408], [2.786, 6.439, 15.699], [0.596, 0.721, 8.501], [1.968, 1.934, 13.812], [0.194, 0.026, 17.584], [3.448, 6.298, 5.64], [4.139, 8.991, 5.35], [9.44, 4.852, 13.593], [4.086, 6.135, 14.76], [7.832, 2.175, 9.808], [2.056, 1.378, 8.819], [1.219, 8.78, 9.986], [9.186, 8.334, 9.85], [7.427, 9.184, 18.285], [6.424, 6.976, 9.947], [6.947, 0.612, 11.934], [10.065, 5.035, 10.294], [0.508, 2.813, 13.734], [1.498, 8.148, 5.22], [10.365, 4.466, 8.808], [9.823, 5.805, 14.922], [6.758, 9.815, 5.59], [2.825, 8.132, 7.431], [6.472, 3.084, 9.517], [8.307, 6.558, 8.101], [2.994, 7.885, 5.823], [3.875, 8.349, 9.773], [2.821, 0.356, 9.908], [7.474, 2.019, 11.44], [8.932, 0.849, 6.64], [8.432, 5.865, 15.688], [9.318, 9.075, 5.322], [3.603, 5.219, 6.901], [0.397, 2.699, 6.893], [4.455, 2.186, 7.288], [5.073, 0.924, 6.451], [6.106, 3.029, 11.159], [0.343, 6.425, 10.619], [5.297, 2.321, 8.687], [10.45, 8.149, 7.43], [1.056, 3.74, 8.001], [5.401, 9.806, 16.523], [9.045, 8.014, 8.259], [8.076, 9.159, 7.681], [2.083, 5.714, 23.72], [6.302, 2.097, 15.64], [9.079, 5.714, 23.716], [1.711, 5.93, 17.476], [5.303, 9.196, 12.713], [3.619, 7.566, 19.876], [3.819, 6.528, 17.978], [7.31, 2.67, 19.767], [9.072, 2.904, 23.776], [2.078, 0.463, 23.726], [0.33, 1.755, 23.354], [0.334, 0.502, 21.77], [0.359, 3.054, 19.749], [9.085, 9.593, 22.256], [9.084, 0.465, 23.728], [0.329, 3.228, 21.968], [3.831, 7.004, 23.352], [0.63, 4.214, 18.143], [8.936, 6.71, 19.87], [5.58, 8.154, 23.779], [7.204, 7.713, 19.676], [5.576, 0.463, 23.712], [4.045, 8.347, 16.457], [7.338, 0.496, 21.77], [2.082, 4.341, 22.249], [9.185, 1.643, 19.613], [8.985, 4.02, 20.125], [7.314, 1.198, 17.936], [5.407, 5.259, 18.49], [5.561, 1.605, 19.764], [9.076, 4.339, 22.25], [7.317, 5.75, 21.77], [0.198, 7.489, 19.938], [3.669, 2.547, 19.492], [0.215, 7.113, 17.916], [5.574, 4.344, 22.253], [2.083, 2.906, 23.777], [1.954, 6.481, 19.616], [2.081, 8.156, 23.778], [7.858, 7.724, 12.968], [1.918, 9.098, 20.053], [3.78, 0.987, 18.089], [7.335, 8.474, 21.967], [2.157, 8.967, 16.84], [5.576, 5.712, 23.731], [9.36, 9.246, 20.091], [3.819, 0.494, 21.765], [6.941, 3.663, 17.916], [5.581, 9.585, 22.249], [5.573, 2.904, 23.777], [2.165, 3.852, 20.256], [3.832, 8.47, 21.959], [5.274, 7.11, 15.382], [3.826, 1.754, 23.346], [2.117, 10.259, 18.352], [3.828, 3.218, 21.951], [5.412, 6.725, 20.001], [7.33, 7.003, 23.354], [0.334, 8.474, 21.957], [0.335, 5.751, 21.765], [7.323, 3.224, 21.958], [9.02, 10.464, 18.554], [0.334, 7.008, 23.348], [2.082, 9.592, 22.251], [3.835, 5.747, 21.768], [5.588, 10.396, 18.482], [6.948, 6.424, 18.107], [5.766, 9.305, 20.205], [7.326, 1.757, 23.348], [9.086, 8.154, 23.78], [3.986, 9.004, 18.516], [1.706, 1.614, 19.261], [1.078, 9.703, 14.841], [5.658, 4.085, 20.13], [4.238, 1.151, 11.987], [0.413, 2.915, 16.201], [4.731, 4.69, 14.772], [4.144, 2.744, 15.712], [3.926, 6.812, 13.232], [0.5, 5.182, 15.827], [6.904, 8.752, 11.168], [3.962, 3.764, 17.957], [8.891, 5.364, 17.847], [2.879, 8.982, 11.977], [6.874, 5.642, 13.87], [3.34, 2.704, 13.509], [1.843, 0.652, 12.907], [6.802, 10.174, 14.542]]}, "structure_after_r2SCAN": {"cell_angstrom": [10.5, 10.5, 29.0], "elements": "Si Si O O O Si O Si Si O O Si O O Si O O O O O O Si O O Si Si Si Si O O O Si O O O O Si O Si O O O O O Si O O O Si O O Si O Si O O Si O O O Si O Si O O O O O Si O Si O O O O Hf O Hf O Hf O O Hf O Hf Hf O O Hf O O O Hf O Hf O Hf O O O Hf O Hf O Hf Hf O Hf O O O O O O O O O O O O Hf O O O O Hf Hf O O Hf O O O Hf Hf Hf O Hf O O Hf O O O Sr O Sr Ca O Ca O O Ca O Ca O Sr O O Sr", "tags": "0110110001000111101101101011110110011101111111001001001110100000110001002121111122221222211212122111112211122121112121212212121212222122211122111111111111111111", "positions_angstrom": [[5.265, 9.789, 6.276], [7.372, 5.913, 9.316], [10.239, 7.388, 14.298], [4.364, 3.748, 6.681], [8.462, 5.339, 10.426], [7.243, 2.856, 16.763], [2.082, 4.79, 7.332], [4.171, 7.804, 8.29], [0.012, 1.104, 7.003], [9.022, 9.71, 14.283], [4.382, 6.175, 8.009], [0.307, 8.926, 6.012], [2.952, 1.602, 7.486], [3.39, 9.289, 14.515], [0.013, 8.048, 10.725], [1.954, 1.78, 15.457], [8.51, 2.788, 12.5], [5.263, 8.869, 7.654], [0.025, 4.012, 11.404], [10.212, 8.668, 12.159], [6.665, 4.502, 8.802], [2.675, 9.279, 10.4], [1.826, 2.921, 9.232], [0.81, 10.486, 6.115], [3.913, 8.626, 13.146], [8.231, 9.89, 6.248], [9.205, 8.36, 13.454], [9.863, 3.656, 12.832], [8.758, 3.045, 16.386], [2.674, 6.795, 15.736], [0.596, 0.721, 8.501], [1.932, 2.131, 13.849], [0.07, 0.5, 17.537], [3.448, 6.298, 5.64], [4.139, 8.991, 5.35], [9.391, 4.987, 13.62], [3.992, 6.409, 14.862], [7.826, 2.213, 9.839], [2.056, 1.378, 8.819], [1.216, 8.814, 9.985], [9.175, 8.363, 9.838], [7.314, 9.627, 18.242], [6.404, 7.006, 9.905], [6.945, 0.691, 11.98], [10.05, 5.067, 10.284], [0.456, 2.963, 13.789], [1.498, 8.148, 5.22], [10.365, 4.466, 8.808], [9.835, 5.94, 14.934], [6.758, 9.815, 5.59], [2.825, 8.132, 7.431], [6.459, 3.096, 9.525], [8.307, 6.558, 8.101], [2.994, 7.885, 5.823], [3.857, 8.36, 9.769], [2.834, 0.381, 9.896], [7.458, 2.096, 11.472], [8.932, 0.849, 6.64], [8.458, 6.07, 15.723], [9.318, 9.075, 5.322], [3.603, 5.219, 6.901], [0.397, 2.699, 6.893], [4.455, 2.186, 7.288], [5.073, 0.924, 6.451], [6.072, 3.072, 11.157], [0.326, 6.466, 10.583], [5.297, 2.321, 8.687], [10.45, 8.149, 7.43], [1.056, 3.74, 8.001], [5.278, 10.204, 16.486], [9.045, 8.014, 8.259], [8.076, 9.159, 7.681], [1.959, 6.207, 23.68], [6.235, 2.486, 15.594], [8.955, 6.207, 23.676], [1.666, 6.198, 17.509], [5.291, 9.314, 12.712], [3.532, 8.039, 19.86], [3.722, 7.007, 17.974], [7.175, 3.115, 19.75], [8.948, 3.398, 23.736], [1.954, 0.957, 23.686], [0.206, 2.249, 23.314], [0.21, 0.995, 21.73], [0.228, 3.434, 19.772], [8.962, 10.086, 22.216], [8.96, 0.958, 23.687], [0.205, 3.721, 21.927], [3.707, 7.497, 23.312], [0.484, 4.561, 18.168], [8.856, 7.189, 19.844], [5.457, 8.647, 23.739], [7.111, 8.164, 19.641], [5.452, 0.956, 23.672], [3.934, 8.725, 16.458], [7.215, 0.99, 21.729], [1.958, 4.834, 22.208], [9.047, 2.073, 19.6], [8.856, 4.463, 20.092], [7.186, 1.631, 17.928], [5.31, 5.728, 18.441], [5.428, 2.056, 19.735], [8.952, 4.832, 22.21], [7.193, 6.243, 21.73], [0.133, 7.942, 19.895], [3.541, 3.016, 19.464], [0.18, 7.42, 17.887], [5.45, 4.837, 22.212], [1.959, 3.399, 23.736], [1.888, 6.917, 19.653], [1.957, 8.649, 23.738], [7.839, 7.705, 12.938], [1.787, 9.563, 19.988], [3.692, 1.482, 18.002], [7.212, 8.967, 21.927], [2.057, 9.406, 16.781], [5.452, 6.205, 23.69], [9.25, 9.713, 20.048], [3.695, 0.988, 21.724], [6.815, 4.082, 17.857], [5.458, 10.078, 22.209], [5.45, 3.397, 23.736], [2.033, 4.273, 20.237], [3.708, 8.964, 21.919], [5.179, 7.393, 15.473], [3.702, 2.248, 23.306], [2.026, 10.717, 18.267], [3.704, 3.711, 21.911], [5.318, 7.175, 19.961], [7.206, 7.496, 23.314], [0.21, 8.967, 21.917], [0.212, 6.244, 21.725], [7.2, 3.717, 21.917], [8.904, 10.916, 18.52], [0.21, 7.501, 23.308], [1.959, 10.085, 22.21], [3.711, 6.24, 21.728], [5.473, 10.841, 18.441], [6.878, 6.861, 18.089], [5.632, 9.751, 20.163], [7.203, 2.251, 23.308], [8.962, 8.647, 23.739], [3.855, 9.487, 18.487], [1.605, 2.049, 19.198], [0.984, 9.887, 14.733], [5.531, 4.547, 20.076], [4.158, 1.288, 12.025], [0.358, 3.068, 16.319], [4.599, 4.954, 14.956], [4.036, 2.965, 15.813], [3.879, 6.988, 13.295], [0.544, 5.336, 15.804], [6.87, 8.774, 11.195], [3.748, 4.28, 17.952], [8.834, 5.768, 17.917], [2.861, 9.112, 11.97], [6.803, 5.748, 14.068], [3.32, 2.879, 13.553], [1.809, 0.871, 12.896], [6.754, 10.424, 14.535]]}, "run_times": ["melt and quench of 2 cells with the learned potential PET-MAD, 64 runs (160 atoms): 1,929 to 5,325 s each on 4 vCPUs (AMD EPYC, Intel Xeon).", "r²SCAN relaxation, 127 runs (160 atoms): 106 to 887 s each on 16 vCPUs (AMD EPYC, Intel Xeon).", "HSE06 single point, 4 runs (160 atoms): 398 to 723 s each on 16 vCPUs (AMD EPYC, Intel Xeon)."]}